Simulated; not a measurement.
{"material": "amorphous In₀.₇Er₀.₃O₁.₅ on GaN", "family": "amorphous insulators on GaN and silicon carbide", "design": {"channel": "GaN", "host": "In", "guest": "Er", "share": 0.3, "nitrogen": 0}, "what": "one cell of amorphous In₀.₇Er₀.₃O₁.₅", "formula": "Er13In31O66", "method": "Quenched from the melt with the learned potential PET-MAD, which also gave the vibrations, and relaxed with its cell in r²SCAN (our DFT code). The gap with vibrations is from one snapshot, so its difference from the gap at rest is noisy. A gap is at Γ. It passes over one filled level for every 20 anions, and up to as many empty ones that are spread over fewer than ten atoms. The optical permittivity is from r²SCAN in VASP.", "check_against_measurements": {"summary": "Barriers for holes were compared with 18 photoemission values from three groups, mostly of simple oxides on GaN. A change of insulator within one group's values was 0.63 eV off, against 1.03 eV for predicting no change, but among the metal oxides alone it was hardly better than predicting no change. Barriers for electrons failed the same check (1.6 eV off, no better than no change), and oxynitrides, the interface's own dipole and the other properties are unchecked.", "properties": {"barrier for holes": {"bar": "missed, with an error in a change of 0.63 eV, where 0.5 was allowed and predicting no change gives 1.03", "least_change_taken_as_resolved": "0.65 eV"}}, "failed": {"barrier for electrons": "an error in a change of 1.63 eV, against a bar of 0.50 and 1.60 for predicting no change"}}, "known_limit": "Against 12 measured cases on GaN and SiC, ten of this method's conduction edges were within about 0.8 eV, as often high as low. MgO's was about 3 eV too low, and that of an oxide of Al and Ti 1.5 eV too high. So a change in the barrier for electrons between insulators was no better than predicting none. Where our DFT code holds a lanthanide's 4f shell in the core, it uses pslibrary's PAW files with an added f projector. That projector was set by agreement with VASP, so a repeat in VASP isn't wholly independent.", "caveats": ["The learned potential treated Er as Y. DFT has Er with its 4f shell in the core, so the edges leave out any 4f levels.", "By our own rule, a cell is partly crystallised if its cations' strongest Bragg peak is over half a perfect crystal's. Glassy ones have 0.15 to 0.4 of it, and some lie between.", "The hybrid's gaps of these glasses can miss those of real films by about 2 eV either way. Silica's is 9.9 eV against a measured 8.9 (Afanas'ev and Stesmans, 2000), and MgO's barriers on GaN are 2.3 eV for holes and 0.1 for electrons, against a measured 1.2 and 2.8 (Supardan and colleagues, 2019)."], "quench_ps": 13.8, "partly_crystallised": false, "density_g_cm3": 7.412, "optical_permittivity_zz": 4.183, "gap_ev": {"r2scan": 1.952, "hse06": 2.913, "dielectric_dependent_pbe0": 3.54, "dielectric_dependent_pbe0_with_vibrations": 3.43}, "cations": {"Er": {"anions_around": 6.615, "median_bond_angstrom": 2.281}, "In": {"anions_around": 5.387, "median_bond_angstrom": 2.151}}, "largest_force_left_ev_angstrom": 0.028, "structure_from_learned_potential": {"lattice_angstrom": [[11.563, 0.0, 0.0], [0.0, 11.563, 0.0], [0.0, 0.0, 11.563]], "sites_fractional": [["Er", 0.9704, 0.0411, 0.3879], ["O", 0.931, 0.9045, 0.2315], ["O", 0.7578, 0.1767, 0.588], ["Er", 0.7671, 0.8338, 0.8734], ["O", 0.6648, 0.2467, 0.8434], ["O", 0.2645, 0.2577, 0.993], ["O", 0.9015, 0.3891, 0.7357], ["In", 0.3239, 0.1696, 0.8426], ["O", 0.8763, 0.1359, 0.8035], ["O", 0.3667, 0.0909, 0.2091], ["O", 0.7828, 0.7482, 0.0653], ["O", 0.9142, 0.1621, 0.2596], ["O", 0.1392, 0.7408, 0.7483], ["O", 0.7215, 0.6826, 0.7534], ["In", 0.8616, 0.5658, 0.7849], ["Er", 0.3138, 0.447, 0.9531], ["In", 0.0864, 0.3213, 0.3978], ["O", 0.2555, 0.855, 0.2282], ["Er", 0.4851, 0.6552, 0.8285], ["In", 0.865, 0.0445, 0.1286], ["O", 0.9092, 0.9337, 0.9788], ["Er", 0.8499, 0.3067, 0.9063], ["In", 0.5513, 0.4703, 0.1172], ["O", 0.6566, 0.9985, 0.8814], ["In", 0.0114, 0.07, 0.8947], ["O", 0.6102, 0.9845, 0.617], ["O", 0.062, 0.4154, 0.5645], ["O", 0.6235, 0.8111, 0.2817], ["O", 0.769, 0.4814, 0.915], ["In", 0.965, 0.7932, 0.0848], ["In", 0.6378, 0.146, 0.0058], ["O", 0.1453, 0.4884, 0.0435], ["O", 0.0548, 0.9332, 0.5299], ["O", 0.496, 0.6452, 0.1513], ["In", 0.4733, 0.9458, 0.9248], ["Er", 0.8709, 0.3203, 0.5579], ["O", 0.9099, 0.3836, 0.3785], ["In", 0.1258, 0.5917, 0.1941], ["O", 0.8513, 0.8788, 0.7011], ["O", 0.3995, 0.7929, 0.7276], ["O", 0.4944, 0.0442, 0.403], ["In", 0.6118, 0.7688, 0.1013], ["Er", 0.9572, 0.5729, 0.4344], ["O", 0.3813, 0.8086, 0.4549], ["O", 0.303, 0.5017, 0.5412], ["Er", 0.4818, 0.6879, 0.3554], ["In", 0.1275, 0.6351, 0.907], ["In", 0.441, 0.912, 0.5932], ["In", 0.5623, 0.3782, 0.7871], ["O", 0.1308, 0.731, 0.0672], ["In", 0.3157, 0.1153, 0.3856], ["O", 0.0737, 0.0871, 0.0684], ["O", 0.5239, 0.299, 0.6058], ["In", 0.1631, 0.5789, 0.6187], ["In", 0.9997, 0.7935, 0.63], ["Er", 0.207, 0.8499, 0.4125], ["O", 0.384, 0.3374, 0.7985], ["In", 0.2521, 0.8736, 0.803], ["O", 0.6736, 0.2538, 0.3705], ["O", 0.5786, 0.788, 0.9209], ["O", 0.1767, 0.4963, 0.7908], ["O", 0.1058, 0.7011, 0.4929], ["O", 0.8056, 0.1922, 0.0496], ["O", 0.7438, 0.4682, 0.5306], ["O", 0.4588, 0.1236, 0.9744], ["O", 0.2871, 0.9072, 0.9781], ["O", 0.4962, 0.4999, 0.3784], ["O", 0.1184, 0.5011, 0.3492], ["O", 0.0223, 0.1838, 0.5091], ["O", 0.9594, 0.6155, 0.6421], ["O", 0.9495, 0.6515, 0.2248], ["O", 0.5976, 0.7463, 0.5188], ["In", 0.4035, 0.237, 0.1146], ["O", 0.7125, 0.488, 0.1886], ["In", 0.1377, 0.0791, 0.6119], ["In", 0.7359, 0.8566, 0.5646], ["In", 0.5938, 0.3813, 0.4637], ["O", 0.1288, 0.0061, 0.7774], ["O", 0.3007, 0.2799, 0.4489], ["In", 0.3471, 0.3448, 0.6145], ["In", 0.2123, 0.0018, 0.143], ["O", 0.5824, 0.2819, 0.12], ["O", 0.0431, 0.2631, 0.898], ["O", 0.2875, 0.0075, 0.5349], ["O", 0.3831, 0.0141, 0.7734], ["O", 0.1567, 0.0338, 0.3305], ["O", 0.8425, 0.732, 0.4648], ["O", 0.3196, 0.6486, 0.9392], ["Er", 0.0896, 0.2924, 0.0877], ["In", 0.3277, 0.748, 0.101], ["O", 0.5063, 0.4861, 0.9367], ["O", 0.5322, 0.5283, 0.6951], ["In", 0.0816, 0.348, 0.7422], ["O", 0.4706, 0.8822, 0.1048], ["In", 0.7142, 0.0966, 0.7399], ["O", 0.1859, 0.2959, 0.2509], ["In", 0.5296, 0.9847, 0.239], ["Er", 0.309, 0.4489, 0.335], ["In", 0.7995, 0.8121, 0.3121], ["Er", 0.844, 0.5525, 0.0755], ["O", 0.946, 0.6619, 0.923], ["O", 0.2955, 0.6317, 0.2596], ["O", 0.9217, 0.3835, 0.0929], ["O", 0.3788, 0.4136, 0.1467], ["Er", 0.792, 0.3084, 0.2268], ["O", 0.7805, 0.9699, 0.4232], ["O", 0.213, 0.2274, 0.694], ["In", 0.6616, 0.6064, 0.6012], ["In", 0.6525, 0.1023, 0.4664], ["O", 0.6766, 0.0186, 0.1427]]}, "structure_after_r2scan": {"lattice_angstrom": [[11.92, 0.357, -0.075], [0.357, 11.587, -0.253], [-0.075, -0.253, 11.03]], "sites_fractional": [["Er", 0.9705, 0.018, 0.3934], ["O", 0.9154, 0.9094, 0.2304], ["O", 0.7406, 0.159, 0.5632], ["Er", 0.786, 0.8275, 0.866], ["O", 0.6611, 0.2481, 0.8397], ["O", 0.2586, 0.2598, 0.994], ["O", 0.9061, 0.3798, 0.7055], ["In", 0.3292, 0.1726, 0.8401], ["O", 0.8675, 0.1382, 0.7914], ["O", 0.3546, 0.0968, 0.2158], ["O", 0.7872, 0.7511, 0.1012], ["O", 0.8638, 0.1483, 0.2988], ["O", 0.1508, 0.7475, 0.7548], ["O", 0.7549, 0.6952, 0.7093], ["In", 0.8691, 0.5593, 0.7561], ["Er", 0.3089, 0.4497, 0.9579], ["In", 0.0938, 0.3098, 0.3981], ["O", 0.372, 0.8589, 0.2741], ["Er", 0.4808, 0.6492, 0.8819], ["In", 0.8597, 0.0537, 0.1267], ["O", 0.9079, 0.9312, 0.9743], ["Er", 0.8435, 0.3064, 0.8948], ["In", 0.5379, 0.4702, 0.1467], ["O", 0.6782, 0.9997, 0.8974], ["In", 0.9989, 0.0647, 0.8837], ["O", 0.6076, 0.9466, 0.6683], ["O", 0.1258, 0.4056, 0.5639], ["O", 0.6132, 0.8145, 0.2773], ["O", 0.7845, 0.4902, 0.8951], ["In", 0.9656, 0.796, 0.0887], ["In", 0.6315, 0.1571, 0.0172], ["O", 0.1359, 0.4901, 0.0343], ["O", 0.0732, 0.9249, 0.5317], ["O", 0.486, 0.6523, 0.1339], ["In", 0.5128, 0.9426, 0.8816], ["Er", 0.8391, 0.3037, 0.5356], ["O", 0.9179, 0.3926, 0.3859], ["In", 0.1306, 0.5953, 0.192], ["O", 0.8658, 0.885, 0.7003], ["O", 0.4172, 0.8019, 0.7834], ["O", 0.5256, 0.0555, 0.3971], ["In", 0.6129, 0.7585, 0.0939], ["Er", 0.9696, 0.5786, 0.4205], ["O", 0.3674, 0.7762, 0.5056], ["O", 0.3237, 0.5191, 0.5473], ["Er", 0.4774, 0.7127, 0.3559], ["In", 0.1223, 0.6397, 0.9067], ["In", 0.4464, 0.8955, 0.6104], ["In", 0.5466, 0.3742, 0.7835], ["O", 0.1309, 0.7393, 0.0781], ["In", 0.3632, 0.1256, 0.4078], ["O", 0.0318, 0.1085, 0.0659], ["O", 0.4978, 0.308, 0.5991], ["In", 0.1741, 0.5857, 0.62], ["In", 0.0114, 0.7963, 0.6323], ["Er", 0.2203, 0.8331, 0.4068], ["O", 0.3747, 0.3401, 0.7997], ["In", 0.2559, 0.8802, 0.832], ["O", 0.6932, 0.2888, 0.3729], ["O", 0.6246, 0.7553, 0.9063], ["O", 0.1755, 0.4944, 0.7918], ["O", 0.1101, 0.6962, 0.4782], ["O", 0.7935, 0.2078, 0.055], ["O", 0.7109, 0.4532, 0.5658], ["O", 0.4642, 0.1244, 0.9683], ["O", 0.2463, 0.9254, 0.0185], ["O", 0.4995, 0.5124, 0.3537], ["O", 0.1282, 0.4774, 0.328], ["O", 0.0253, 0.1769, 0.506], ["O", 0.9847, 0.6126, 0.6345], ["O", 0.9589, 0.6419, 0.2211], ["O", 0.5919, 0.7482, 0.5144], ["In", 0.3936, 0.2395, 0.122], ["O", 0.712, 0.4915, 0.1712], ["In", 0.1491, 0.0728, 0.607], ["In", 0.7395, 0.8378, 0.5685], ["In", 0.5744, 0.3867, 0.4646], ["O", 0.1327, 0.006, 0.7797], ["O", 0.3079, 0.2951, 0.4225], ["In", 0.3214, 0.3523, 0.6121], ["In", 0.1828, 0.0501, 0.157], ["O", 0.5597, 0.2856, 0.1433], ["O", 0.0322, 0.2642, 0.885], ["O", 0.2972, 0.007, 0.5147], ["O", 0.3757, 0.0117, 0.7656], ["O", 0.1291, 0.9666, 0.3018], ["O", 0.8367, 0.7129, 0.4465], ["O", 0.3076, 0.6484, 0.9527], ["Er", 0.0865, 0.3068, 0.0708], ["In", 0.3205, 0.7739, 0.1094], ["O", 0.4959, 0.4699, 0.9545], ["O", 0.5221, 0.5435, 0.727], ["In", 0.0809, 0.3457, 0.7323], ["O", 0.4785, 0.8808, 0.0535], ["In", 0.7126, 0.0894, 0.7276], ["O", 0.1428, 0.226, 0.2371], ["In", 0.5039, 0.9713, 0.2229], ["Er", 0.3126, 0.4786, 0.3509], ["In", 0.7902, 0.8071, 0.2975], ["Er", 0.8433, 0.5578, 0.0688], ["O", 0.94, 0.6739, 0.9184], ["O", 0.277, 0.6608, 0.278], ["O", 0.9191, 0.387, 0.0868], ["O", 0.3558, 0.4201, 0.1583], ["Er", 0.8051, 0.3276, 0.227], ["O", 0.7898, 0.9489, 0.4313], ["O", 0.2195, 0.2194, 0.6893], ["In", 0.6316, 0.6098, 0.6159], ["In", 0.6937, 0.1038, 0.3804], ["O", 0.6661, 0.0436, 0.1791]]}, "run_times": ["r²SCAN and HSE06 on the channel's crystal in our DFT code (4 atoms): 11 s on 16 vCPUs (Intel Xeon).", "melt, quench and vibrations of the glass with PET-MAD, 6 runs (110 atoms): 1,863 to 2,086 s each on 4 vCPUs (AMD EPYC).", "r²SCAN relaxation of the glass in our DFT code, 6 runs (110 atoms): 272 to 1,212 s each on 16 vCPUs (Intel Xeon).", "levels of the glass in our DFT code, once with HSE06 and twice with dielectric-dependent PBE0, 6 runs (110 atoms): 610 to 817 s each on 16 vCPUs (Intel Xeon).", "melt and quench of the insulator on the channel with PET-MAD, 10 runs (292 atoms): 490 to 2,083 s each on 16 vCPUs (AMD EPYC, Intel Xeon).", "r²SCAN relaxation of the stack in our DFT code, 10 runs (382 atoms): 544 to 1,823 s each on 16 vCPUs (Intel Xeon)."]}